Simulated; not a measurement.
{"formula": "Co2NiRh", "space_group": "Pmma", "property": "magnetocrystalline anisotropy and orbital moments", "method": {"name": "r²SCAN with spin–orbit coupling, in the projected form, by second variation, summed by tetrahedra", "program": "dft", "known_error": "On 20 ferromagnetic metals in our tests, given their measured structures and orders, it had the measured easy direction for 16 and the anisotropy constant within a factor of two for 10, but another order can reverse its sign. r²SCAN has no unique form for spins that can tilt. On 60 random magnets with small cells, in the DFT code but with smearing, older PAW data and coarser k-meshes, the spin–orbit part in its multicollinear form, which we trust less, differed from the projected form's by a median of 21%, and had the other sign for 6. In the projected form, second variation came within 10% of self-consistent runs for 56 of the 58 of those that had both."}, "notes": ["The anisotropy field is 2K/M, the magnetic hardness is √(K/μ₀M²), and the bound on the energy product is for a coercivity as large as that field.", "The anisotropy is for 0 K, and includes the dipolar energy. We haven't tested the orbital moments against measurements.", "An element's sites are numbered as they come in the structure.", "The remaining notes are on the crystal's structure and ground state.", "r²SCAN puts the magnetic metals Cr, Fe and Co too low in energy beside many of their compounds, so one that has been made can seem unstable, most of all where that element is among its competing phases.", "r²SCAN can give a metal moments that are too large, or that the real one lacks, and can choose the wrong order."], "caution": "The crystal's structure or ground state is in some doubt; see the notes after the results.", "structure": {"cell": {"a": 3.623, "b": 3.598, "c": 7.15}, "sites": [["Co", "2e", 0.25, 0, 0.1183], ["Co", "2f", 0.25, 0.5, 0.8827], ["Ni", "2e", 0.25, 0, 0.6311], ["Rh", "2f", 0.25, 0.5, 0.3645]], "relaxed_in": "r²SCAN", "starting_structure": "a calculated one from the Alexandria database"}, "values": {"anisotropy_constant_MJ_per_m3": 0.55, "anisotropy_energy_meV_per_magnetic_atom": 0.053, "easy_axis": "b", "hard_axis": "c", "direction_is_clear_of_the_k_point_error": true, "anisotropy_field_T": 0.98, "magnetic_hardness_parameter": 0.59, "bound_on_the_energy_product_kJ_per_m3": 389, "spin_magnetisation_T": 1.4, "orbital_moments_μB": {"spins along b": {"Co1": 0.076, "Co2": 0.081, "Ni": 0.062, "Rh": 0.073}, "spins along a": {"Co1": 0.077, "Co2": 0.085, "Ni": 0.057, "Rh": 0.072}}}, "ground_state": {"method": "r²SCAN", "program": "dft", "energy_above_hull_meV_per_atom": 41, "magnetic_order": "ferromagnetic"}, "notes_on_the_results": {"notes": ["Spin–orbit coupling is added to the collinear state by second variation. In r²SCAN the spin moments within atomic spheres are Co1 2.05, Co2 2.07, Ni 0.87, Rh 0.93 μB. The magnetic atoms are taken to be those of Co1, Co2 and Ni.", "The easiest direction is b. Spins along a cost 0.053 meV per magnetic atom more, and along c, the hardest, 0.103. The barrier between the first two is K = 0.55 MJ/m³, to within about 0.03 from the k-points and how they are summed.", "In meV per magnetic atom, the energy along a less that along b is made of +0.047 from spin–orbit coupling in second variation with smearing, +0.006 from removing the smearing and +0.000 from the dipolar fields between the atoms (without a sample's shape). Half the change in each element's spin–orbit energy is Co −0.037, Ni −0.029, Rh +0.112. That splits what two elements cause together equally between them, and would add up to the first part if second order were exact.", "Orbital moments are means over a site's atoms, projected on orthogonalised (Löwdin) atomic orbitals, in second variation, and positive where parallel to the atom's spin.", "The dipolar part is summed over the spin density of the run without spin–orbit coupling. It leaves out each atom's field on itself, taking an atom to be all the points that lie nearest to it.", "In its projected form, r²SCAN sees the spin density only along the direction that is being tested, so a tilt of the spins away from that direction has no exchange field.", "The finest k-mesh has 11,664 points. The directions' energies are summed on it by tetrahedra, which have no smearing but converge more slowly with the k-mesh. The density, the spin and orbital moments and the elements' shares have a Gaussian smearing of 0.1 eV. The PAW data and the cutoff, of 561 eV, are the defaults of the DFT code.", "The remaining notes are on the crystal's structure and ground state.", "The ground state leaves out spin–orbit coupling, which is strong on Rh, and can change or remove the moments, and with them the order and any gap."]}, "run_times": {"this_property": ["r²SCAN single point (8 atoms, 432 k-points, spin-polarised): 49 s on 4 vCPUs (Intel Xeon).", "NumPy and SciPy, dipolar sum over the spin density: 5 s on 4 vCPUs (Intel Xeon).", "r²SCAN single point with force-theorem magnetic anisotropy, continued from the converged state, 2 runs (8 atoms, 432 k-points, spin-polarised): 6.7 min (3,456-point k-mesh for the non-self-consistent bands) and 40 min (11,664-point k-mesh for the non-self-consistent bands) on 4 vCPUs (Intel Xeon).", "Together these used 3.2 vCPU-hours."]}}